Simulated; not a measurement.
{"formula": "Rb6MoP4", "space_group": "P6_3mc", "property": "refractive index and optical absorption", "method": {"name": "r²SCAN+rVV10 by independent particles, moved to HSE06's gap, without excitons, local fields, phonons or spin–orbit coupling", "program": "dft", "known_error": "In our tests on 54 crystals with direct gaps over 1.2 eV, it missed the refractive index measured below the gap by 3% on average, while Abbe numbers were about a quarter too high, and absorption near the edge was often only half the measured."}, "notes": ["The onsets share the error of HSE06's gap. In our tests on 150 semiconductors to which it gave 1 to 4 eV, HSE06 missed the measured gap by 0.3 eV on average, and was up to about 1 eV too narrow in ionic ones.", "Coordinates of k are in the reciprocal axes of the conventional cell."], "caution": "The crystal's structure or ground state is in some doubt; see the notes after the results.", "values": {"refractive_index_at_long_wavelengths": 2.47, "electronic_permittivity": 6.09, "refractive_index_at_589_nm": 3.56, "refractive_index_at_589_nm_by_polarisation": {"across c": 3.67, "along c": 3.33}, "birefringence_at_long_wavelengths": 0.053, "birefringence_at_589_nm": 0.34, "abbe_number": null, "onset_of_direct_absorption_at_1_per_μm_eV": 1.53, "onset_above_band_gap_eV": 0.4, "onset_of_direct_absorption_at_10_per_μm_eV": 1.98, "direct_absorption_at_589_nm_per_μm": 29, "efficiency_of_an_ideal_solar_cell_0.5_μm_thick_by_direct_absorption_percent": 22.4}, "structure": {"cell": {"a": 10.326, "c": 8.26}, "sites": [["Rb", "6c", 0.1457, 0.8543, 0], ["Rb", "6c", 0.4666, 0.5334, 0.3121], ["Mo", "2b", "1/3", "2/3", 0.7065], ["P", "2b", "1/3", "2/3", 0.9853], ["P", "6c", 0.2098, 0.7902, 0.6179]], "relaxed_in": "r²SCAN+rVV10", "starting_structure": "a calculated one from the Alexandria database"}, "ground_state": {"method": "r²SCAN+rVV10", "program": "dft", "energy_above_hull_meV_per_atom": 0, "magnetic_order": "none"}, "notes_on_the_results": {"notes": ["Every transition is moved up by 0.47 eV, which makes the least direct gap 1.35 eV, as in HSE06. The band gap in HSE06 is 1.13 eV, and without phonons nothing is absorbed between the two.", "The transition across r²SCAN+rVV10's least direct gap, at a point near k = (0.22, 0.22, 0), is forbidden or nearly so: its Kane energy 2|p|²/m is under 0.01 eV. The first transition at that point whose mean Kane energy is 1 eV or more lies 2.31 eV higher.", "The polarisations' onsets lie close together: their spread, from where one reaches 1 per μm to where all do, is 0.06 eV.", "Up to 8 eV, the mean ε₂, smoothed by 0.1 eV, has 6 peaks, of which the lowest in energy and the most prominent are 8.7 at 2.2 eV, 5.4 at 3.2 eV, 6.5 at 4.2 eV and 5.4 at 5.1 eV.", "Light of 589 nm lies above the direct gap, so the index there is the real part of a complex one, which we haven't tested and which can change fast with the wavelength. The mean index doesn't rise from 656 nm to 486, where it is 3.20 and 2.17, so it has no Abbe number.", "Sunlight (AM1.5G) offers 43.3 mA/cm² above the band gap of 1.13 eV, of which a film 500 nm thick on a mirror, with no reflection at its front, absorbs 29.4 by direct transitions. With only the radiative loss of a perfect absorber with that gap, a film's efficiency would be 22.4%.", "The remaining notes are on the crystal's structure and ground state.", "At its size, the gap in r²SCAN+rVV10 is typically 20 to 40% too narrow, by our tests, and can be under half the real one."]}, "run_times": {"this_property": ["HSE06 single point with band energies (22 atoms, 3×3×3 k-mesh, bands at 5 k-points): 64 s on 32 vCPUs (Intel Xeon).", "r²SCAN+rVV10 single point with independent-particle optics (22 atoms, 80 k-points, 228 bands, k·p interpolation between the k-points): 50 s on 16 vCPUs (AMD EPYC).", "r²SCAN+rVV10 single point with independent-particle optics (22 atoms, 80 k-points, 1 k-point for the optics, 47 empty bands): 24 s on 16 vCPUs (AMD EPYC).", "Together these used 54 vCPU-minutes."]}}